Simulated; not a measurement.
{"formula": "Ag2HgF6", "space_group": "P-1", "property": "electric field gradients and quadrupole couplings", "method": {"name": "r²SCAN+rVV10", "program": "dft", "known_error": "These runs use the DFT code's usual PAW data, as the ground state did."}, "notes": ["The gradients are for atoms at rest. Vzz is the tensor's principal value of largest size. A coupling is the size of eQVzz/h, for the isotope's tabulated quadrupole moment Q (Stone, IAEA, INDC(NDS)-0833, 2021). A site's number counts its element's sites in the structure's order.", "Spin–orbit coupling is left out, which can move the gradients at and beside Hg. In our tests it moved some heavy elements' by next to nothing, and Bi's in Bi₂Se₃ by over half.", "We haven't compared a gradient at Hg with measurement, so the known error doesn't cover it.", "The gradients are those of the magnetic state, whose order, uneven filling of the orbitals or slight distortion can give a site a gradient or an asymmetry that the structure's symmetry forbids. Where it makes a site's atoms differ, the largest is given. An NQR line leaves out the hyperfine field of that order, which would split it.", "The remaining notes are on the crystal's structure and ground state.", "Without a U, the gap in r²SCAN+rVV10 of a compound with moments on an open d shell can be several times too narrow.", "r²SCAN+rVV10 can choose the wrong magnetic order, or give one to a crystal that really has none."], "values": {"sites": {"Ag": {"Vzz_1e21_V_per_m2": -12.4, "asymmetry": 0.03}, "Hg": {"Vzz_1e21_V_per_m2": -27.3, "asymmetry": 0.72, "Vzz_axis": "towards a neighbouring F", "isotope": "201Hg", "quadrupole_coupling_size_MHz": 255, "highest_NQR_line_MHz": 138}, "F1": {"Vzz_1e21_V_per_m2": 16.2, "asymmetry": 0.07}, "F2": {"Vzz_1e21_V_per_m2": 14.0, "asymmetry": 0.53}, "F3": {"Vzz_1e21_V_per_m2": 8.33, "asymmetry": 0.47}}}, "structure": {"cell": {"a": 4.119, "b": 5.575, "c": 6.473, "alpha": 111.64, "beta": 106.82, "gamma": 95.2}, "sites": [["Ag", "2i", 0.382, 0.2892, 0.6735], ["Hg", "1a", 0, 0, 0], ["F", "2i", 0.129, 0.7834, 0.3335], ["F", "2i", 0.2189, 0.31, 0.3456], ["F", "2i", 0.4724, 0.7551, 0.0104]], "relaxed_in": "r²SCAN+rVV10", "starting_structure": "a calculated one from the Alexandria database"}, "ground_state": {"method": "r²SCAN+rVV10", "program": "dft", "energy_above_hull_meV_per_atom": 51, "magnetic_order": "antiferromagnetic"}, "notes_on_the_results": {"notes": ["The remaining notes are on the crystal's structure and ground state.", "The crystal's relaxation began in space group C2/m with 9 atoms in the primitive cell, and didn't keep that symmetry."]}, "run_times": {"this_property": ["r²SCAN+rVV10 single point with electric field gradients (18 atoms, 240 k-points, spin-polarised): 1.9 min on 16 vCPUs (Intel Xeon)."]}}